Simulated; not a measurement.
{"formula": "Eu2MnH6", "space_group": "Fm-3m", "property": "effective masses", "method": {"name": "r²SCAN without spin–orbit coupling or phonons, as the bare bands' conductivity masses, averaged over each edge's carriers at 300 K", "program": "The DFT code and BoltzTraP2 26.3.1"}, "notes": ["The distance to the next band is the least at one k-point, among the states within 0.1 eV of the edge.", "The masses are averaged over magnetic domains.", "Spin–orbit coupling on its heavy atoms can change the masses markedly.", "The moments are held in their order, which a real crystal may have lost at 300 K. Another order, even of nearly the same energy, can halve or double a heavy mass.", "r²SCAN puts europium's filled 4f states too high, so the holes here may be theirs where a real crystal's aren't.", "The remaining notes are on the crystal's structure and ground state.", "r²SCAN can make the volume of a compound of divalent Eu 5% too small.", "r²SCAN puts europium's filled 4f states too high, so the real gap may be much wider than r²SCAN's.", "r²SCAN can choose the wrong magnetic order, or give one to a crystal that really has none."], "caution": "Some of these results are doubtful; see the notes after them.", "values": {"electron_mass_mₑ": 4.6, "electron_density_of_states_mass_mₑ": 9.3, "effective_density_of_conduction_states_at_300_K_per_cm3": 7.2e+20, "distance_to_the_next_conduction_band_of_its_spin_eV": 0.69, "hole_mass_mₑ": 31, "hole_density_of_states_mass_mₑ": 42, "effective_density_of_valence_states_at_300_K_per_cm3": 6.8e+21, "distance_to_the_next_valence_band_of_its_spin_eV": 0.0}, "structure": {"cell": {"a": 7.296}, "sites": [["Eu", "8c", 0.25, 0.25, 0.25], ["Mn", "4a", 0, 0, 0], ["H", "24e", 0.2288, 0, 0]], "relaxed_in": "r²SCAN", "starting_structure": "a calculated one, made by putting other elements into a structure from the Materials Project or the Crystallography Open Database and relaxing it with the learned potential PET-OMat"}, "ground_state": {"method": "r²SCAN", "program": "dft", "energy_above_hull_meV_per_atom": 0, "magnetic_order": "antiferromagnetic"}, "notes_on_the_results": {"notes": ["The gap of these bands, 0.18 eV, is well under HSE06's, 1.96, so their edges may be other states than the real ones, or have other shapes.", "The real crystal may be a metal, without these band edges.", "The magnetic cell is twice as large as the crystal's primitive cell. That folds the bands, so the next band can be the same one, brought from another wavevector.", "The remaining notes are on the crystal's structure and ground state.", "In its magnetic order, a distortion strains the crystal by up to 0.3% and shifts atoms by up to 0.02 Å, which is averaged out in the structure that is given."], "on_the_method": {"known_error": "We have no test on magnets or on bands as narrow as its electrons' and holes', whose masses depend strongly on the functional, and whose real carriers often hop as small polarons."}}, "run_times": {"this_property": ["r²SCAN single point with band energies, 6 runs (18 atoms, 512 k-points, spin-polarised): from 11 s (bands at 2 k-points) to 44 s (bands at 320 k-points) on 16 vCPUs (Intel Xeon), summing to 2.6 min.", "BoltzTraP2, band interpolation and Boltzmann transport (18 atoms, 30 bands, 180 irreducible k-points): 12 s on 4 vCPUs (AMD EPYC).", "Together these used 43 vCPU-minutes."]}}